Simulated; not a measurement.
{"formula": "Ba5Al5Si", "space_group": "P-6m2", "property": "plasma frequency and Fermi velocity", "method": {"name": "r²SCAN", "program": "The DFT code and BoltzTraP2 26.3.1", "known_error": "In our tests on 28 metals, its plasma frequencies missed the measured ones by 13% in the median and were mostly too high, most of all in the magnets Fe and FeSn, at 1.7 and 2.6 times the measured."}, "notes": ["BoltzTraP2 interpolated the bands from 864 irreducible k-points. The sums over the Fermi surface are at 300 K, without spin–orbit coupling. The plasma frequency is Drude's, unscreened. All electrons are taken to have one mean free path λ, which isn't calculated. Correlations that make electrons heavier are left out."], "structure": {"cell": {"a": 5.987, "c": 11.119}, "sites": [["Ba", "1a", 0, 0, 0], ["Ba", "2h", "1/3", "2/3", 0.3205], ["Ba", "2i", "2/3", "1/3", 0.1975], ["Al", "2g", 0, 0, 0.3231], ["Al", "3k", 0.8226, 0.1774, 0.5], ["Si", "1c", "1/3", "2/3", 0]], "relaxed_in": "r²SCAN", "starting_structure": "a calculated one from the Open Quantum Materials Database"}, "values": {"plasma_frequency_eV": 2.17, "rms_fermi_velocity_1e5_m_per_s": 4.63, "resistivity_times_mean_free_path_1e-16_ohm_m2": 53.2, "lowest_plasma_frequency_eV": 1.89, "highest_plasma_frequency_eV": 2.3, "resistivity_times_mean_free_path_along_best_axis_1e-16_ohm_m2": 49.2, "resistivity_times_mean_free_path_along_worst_axis_1e-16_ohm_m2": 63.8}, "ground_state": {"method": "r²SCAN", "program": "dft", "energy_above_hull_meV_per_atom": 14, "magnetic_order": "none"}, "notes_on_the_results": {"notes": ["The plasma frequency is 2.30 eV in the ab plane and 1.89 along c, with a root mean square of 2.17. On their own k-mesh, these sums have 0.26 states per eV and atom at the Fermi level.", "The resistivity times λ is 49.2 × 10⁻¹⁶ Ω m² in the ab plane and 63.8 along c, with a harmonic mean of 53.2."]}, "run_times": {"this_property": ["r²SCAN single point with band energies (11 atoms, 196 k-points, bands at 30 k-points): 22 s on 4 vCPUs (AMD EPYC).", "r²SCAN single point with band energies, 8 runs (11 atoms, 196 k-points): from 10 s (bands at 64 k-points) to 32 s (bands at 864 k-points) on 16 vCPUs (AMD EPYC), summing to 2.7 min.", "BoltzTraP2, band interpolation and Boltzmann transport, 5 runs (11 atoms, 6 bands): from 3 s (30 irreducible k-points) to 9 s (864 irreducible k-points) on 4 vCPUs (AMD EPYC), summing to 22 s.", "Together these used 46 vCPU-minutes."]}}